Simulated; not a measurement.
{"formula": "CaMg2Zn2Sn2", "space_group": "R-3m", "property": "electric field gradients and quadrupole couplings", "method": {"name": "r²SCAN", "program": "dft", "known_error": "In our tests on 74 crystals, 83 quadrupole couplings of various elements lay typically 10% from the measured ones, and within 25% four times in five, though small ones can be far off."}, "notes": ["The gradients are for atoms at rest. Vzz is the tensor's principal value of largest size. A coupling is the size of eQVzz/h, for the isotope's tabulated quadrupole moment Q (Stone, IAEA, INDC(NDS)-0833, 2021).", "Spin–orbit coupling is left out, which can move the gradients at and beside Sn. In our tests it moved some heavy elements' by next to nothing, and Bi's in Bi₂Se₃ by over half.", "The remaining notes are on the crystal's structure and ground state.", "r²SCAN puts grey tin, the reference for Sn, about 0.1 eV per atom too far below white tin, the metal (against the real difference in Mehl et al., arXiv:2010.07168). So a metal's formation energy can be about 0.1 eV too high for each Sn atom, as our fit to measured intermetallics also finds, with a wide scatter. That changes its energy above the hull only where elemental Sn is a competing phase."], "caution": "Some of these results are doubtful; see the notes after them.", "structure": {"cell": {"a": 4.635, "c": 25.367}, "sites": [["Ca", "3a", 0, 0, 0], ["Mg", "6c", 0, 0, 0.1384], ["Zn", "6c", 0, 0, 0.4486], ["Sn", "6c", 0, 0, 0.2571]], "relaxed_in": "r²SCAN", "starting_structure": "a calculated one from the Alexandria database"}, "values": {"sites": {"Ca": {"Vzz_1e21_V_per_m2": -0.12, "asymmetry": 0.0, "isotope": "43Ca", "quadrupole_coupling_size_MHz": 0.123, "highest_NQR_line_MHz": 0.026}, "Mg": {"Vzz_1e21_V_per_m2": 0.12, "asymmetry": 0.0, "isotope": "25Mg", "quadrupole_coupling_size_MHz": 0.595, "highest_NQR_line_MHz": 0.179}, "Zn": {"Vzz_1e21_V_per_m2": -1.13, "asymmetry": 0.0, "Vzz_axis": "along c (towards a neighbouring Zn)", "isotope": "67Zn", "quadrupole_coupling_size_MHz": 3.33, "highest_NQR_line_MHz": 0.998}, "Sn": {"Vzz_1e21_V_per_m2": -3.84, "asymmetry": 0.0}}}, "ground_state": {"method": "r²SCAN", "program": "dft", "energy_above_hull_meV_per_atom": 101, "magnetic_order": "none"}, "notes_on_the_results": {"notes": ["At Ca, Mg and Sn, a coarser mesh of k-points may change the gradient by up to a quarter, or by 0.04 × 10²¹ V/m² where it is small."]}, "run_times": {"this_property": ["r²SCAN single point with electric field gradients (7 atoms, 2,916 k-points): 12 s on 16 vCPUs (AMD EPYC).", "r²SCAN single point with electric field gradients (7 atoms, 1,372 k-points): 21 s on 4 vCPUs (AMD EPYC).", "Together these used 4.6 vCPU-minutes."]}}